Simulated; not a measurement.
{"formula": "Ag6SnF12", "space_group": "R-3", "property": "phonon spectrum", "method": {"name": "harmonic phonons by finite displacements in r²SCAN", "program": "The DFT code for the forces and phonopy 4.13 for the interpolation, with our own scripts for the force constants and sums", "known_error": "In our tests on crystals that r²SCAN makes magnetic metals, the highest optical frequency at Γ, without any longitudinal shift, was typically 4% from the measured one and at worst 19% (12 crystals), but it gave a stable ferromagnet (hcp Co) a large imaginary mode in two programs."}, "notes": ["The force constants are from frozen waves at 4 distinct wavevectors, on a superlattice that is at least 13 Å across. The softest waves were calculated again with more k-points.", "The electrons are smeared by 0.15 eV, which weakens any anomaly that comes from the Fermi surface.", "The sums over the modes are given whether or not the crystal survives to each temperature, and leave out anharmonicity, thermal expansion, the electrons' part and the spins' part.", "The k-points can move a metal's low modes far: in our tests a denser mesh raised one by half in one metal, and made a large imaginary one real in another.", "The spectrum is that of this magnetic state, and weak moments that the real metal lacks could hide an instability.", "An instability that the Fermi surface causes between the calculated wavevectors could be missed, as could a weak one to a uniform strain.", "The Debye temperature is that of a Debye spectrum with the same mean frequency, and can lie far from the usual one, which rests on the sound waves.", "The dispersion's lines are in the reciprocal axes of the conventional cell, and run from Γ up to the wave that doubles the primitive cell. A point with * is interpolated, which is least sure for the lowest branches, and can make a real mode imaginary.", "Wavevectors q are in the reciprocal axes of the conventional cell. After ≡ comes the shortest equivalent one.", "The values leave out spin–orbit coupling.", "The remaining notes are on the crystal's structure and ground state.", "Without a U, r²SCAN can turn an insulating oxide or halide with moments into a metal.", "r²SCAN can give a metal moments that are too large, or that the real one lacks, and can choose the wrong order."], "caution": "Some of these results are doubtful; see the notes after them.", "values": {"has_imaginary_modes": false, "highest_frequency_cm-1": 558, "optical_frequencies_at_gamma_cm-1": [52, 53, 56, 56, 62, 62, 67, 67, 68, 72, 72, 76, 85, 85, 101, 108, 111, 111, 111, 117, 117, 130, 130, 133, 155, 155, 157, 164, 164, 167, 183, 203, 203, 210, 210, 231, 232, 232, 232, 235, 235, 250, 250, 293, 293, 330, 330, 370, 463, 463, 516, 529, 529, 558], "frequencies_at_zone_boundary_cm-1": {"q = (1/2, 0, 1/2)": [28, 34, 36, 42, 49, 52, 57, 58, 62, 64, 65, 74, 74, 76, 80, 81, 86, 96, 102, 104, 114, 116, 122, 124, 131, 143, 144, 145, 150, 159, 159, 161, 170, 184, 186, 197, 205, 212, 230, 230, 232, 234, 237, 239, 241, 254, 286, 296, 339, 348, 357, 449, 463, 519, 529, 539, 556], "q = (0, 1/2, 1)": [29, 38, 41, 45, 48, 48, 49, 57, 62, 62, 73, 75, 76, 78, 82, 83, 88, 98, 100, 104, 106, 117, 119, 127, 130, 136, 144, 147, 152, 157, 163, 166, 170, 181, 186, 192, 205, 218, 220, 228, 230, 232, 239, 240, 240, 261, 292, 298, 338, 352, 356, 442, 456, 523, 537, 540, 555], "q = (0, 0, 3/2) ≡ (0, 1, 1/2)": [32, 36, 38, 38, 48, 48, 56, 56, 58, 62, 66, 66, 72, 74, 74, 96, 96, 100, 100, 101, 103, 117, 129, 129, 136, 136, 143, 149, 157, 157, 159, 159, 164, 183, 183, 193, 212, 212, 215, 228, 228, 233, 237, 240, 240, 269, 304, 304, 334, 334, 369, 442, 442, 533, 540, 540, 553]}, "dispersion_cm-1": {"(ζ, 0, 0)": {"ζ = 0": [0, 0, 0, 52, 53, 56, 56, 62, 62, 67, 67, 68, 72, 72, 76, 85, 85, 101, 108, 111, 111, 111, 117, 117, 130, 130, 133, 155, 155, 157, 164, 164, 167, 183, 203, 203, 210, 210, 231, 232, 232, 232, 235, 235, 249, 250, 293, 293, 330, 330, 370, 463, 463, 516, 529, 529, 558], "ζ = 3/4*": [32, 35, 36, 39, 50, 51, 53, 57, 64, 65, 70, 71, 74, 76, 82, 86, 91, 99, 100, 102, 106, 119, 123, 124, 131, 137, 143, 147, 154, 156, 165, 167, 169, 183, 186, 189, 207, 211, 221, 228, 230, 233, 238, 239, 242, 264, 295, 299, 337, 340, 365, 445, 452, 526, 535, 539, 555], "ζ = 3/2": [29, 38, 41, 45, 48, 48, 49, 57, 62, 62, 73, 75, 76, 78, 82, 83, 88, 98, 100, 104, 106, 117, 119, 127, 130, 136, 144, 147, 152, 157, 163, 166, 170, 181, 186, 192, 205, 218, 220, 228, 230, 232, 239, 240, 240, 261, 292, 298, 338, 352, 356, 442, 456, 523, 537, 540, 555]}, "(ζ, ζ, 0)": {"ζ = 0": [0, 0, 0, 52, 53, 56, 56, 62, 62, 67, 67, 68, 72, 72, 76, 85, 85, 101, 108, 111, 111, 111, 117, 117, 130, 130, 133, 155, 155, 157, 164, 164, 167, 183, 203, 203, 210, 210, 231, 232, 232, 232, 235, 235, 249, 250, 293, 293, 330, 330, 370, 463, 463, 516, 529, 529, 558], "ζ = 1/3*": [26, 28, 41, 43, 49, 51, 53, 59, 59, 68, 69, 73, 74, 76, 79, 85, 87, 95, 100, 107, 112, 118, 120, 123, 127, 134, 140, 146, 157, 159, 166, 166, 170, 183, 187, 193, 207, 212, 226, 230, 231, 233, 237, 238, 241, 258, 290, 294, 345, 348, 355, 447, 457, 522, 535, 537, 556], "ζ = 1/2": [29, 38, 41, 45, 48, 48, 49, 57, 62, 62, 73, 75, 76, 78, 82, 83, 88, 98, 100, 104, 106, 117, 119, 127, 130, 136, 144, 147, 152, 157, 163, 166, 170, 181, 186, 192, 205, 218, 220, 228, 230, 232, 239, 240, 240, 261, 292, 298, 338, 352, 356, 442, 456, 523, 537, 540, 555]}, "(0, 0, ζ)": {"ζ = 0": [0, 0, 0, 52, 53, 56, 56, 62, 62, 67, 67, 68, 72, 72, 76, 85, 85, 101, 108, 111, 111, 111, 117, 117, 130, 130, 133, 155, 155, 157, 164, 164, 167, 183, 203, 203, 210, 210, 231, 232, 232, 232, 235, 235, 249, 250, 293, 293, 330, 330, 370, 463, 463, 516, 529, 529, 558], "ζ = 3/4*": [29, 29, 41, 47, 49, 49, 57, 57, 60, 65, 65, 69, 76, 76, 86, 88, 93, 93, 106, 106, 107, 115, 121, 121, 138, 138, 140, 150, 153, 153, 163, 163, 169, 186, 188, 188, 210, 210, 214, 230, 230, 232, 238, 238, 246, 264, 298, 298, 333, 333, 370, 452, 452, 524, 535, 535, 556], "ζ = 3/2": [32, 36, 38, 38, 48, 48, 56, 56, 58, 62, 66, 66, 72, 74, 74, 96, 96, 100, 100, 101, 103, 117, 129, 129, 136, 136, 143, 149, 157, 157, 159, 159, 164, 183, 183, 193, 212, 212, 215, 228, 228, 233, 237, 240, 240, 269, 304, 304, 334, 334, 369, 442, 442, 533, 540, 540, 553]}}, "density_of_states": {"bin_width_cm-1": 40, "percent_of_modes": [5, 20, 14, 14, 10, 14, 3, 4, 4, 1, 0, 4, 0, 7]}, "mean_frequency_cm-1": 188, "mean_frequency_by_element_cm-1": {"Ag": 100, "Sn": 211, "F": 230}, "debye_temperature_of_the_mean_frequency_K": 361, "widest_gap_cm-1": 72, "branch_groups": [{"branches": 33, "range_cm-1": [0, 171], "kinetic_energy_percent": {"Ag": 49, "F": 46}}, {"branches": 13, "range_cm-1": [181, 269], "kinetic_energy_percent": {"F": 87}}, {"branches": 2, "range_cm-1": [286, 304], "kinetic_energy_percent": {"F": 80, "Ag": 20}}, {"branches": 3, "range_cm-1": [330, 370], "kinetic_energy_percent": {"F": 84, "Ag": 16}}, {"branches": 2, "range_cm-1": [442, 463], "kinetic_energy_percent": {"F": 100}}, {"branches": 3, "range_cm-1": [516, 540], "kinetic_energy_percent": {"F": 80, "Sn": 20}}, {"branches": 1, "range_cm-1": [553, 558], "kinetic_energy_percent": {"F": 100}}], "zero_point_energy_meV_per_atom": 35.0, "vibrational_free_energy_meV_per_atom": {"50 K": 34, "100 K": 29, "200 K": 7, "298 K": -24, "600 K": -163, "1000 K": -407}, "vibrational_entropy_J_per_K_mol_atoms": {"50 K": 5.7, "100 K": 13.9, "200 K": 26.6, "298 K": 35.3, "600 K": 51.9, "1000 K": 64.4}, "isochoric_heat_capacity_J_per_K_mol_atoms": {"50 K": 8.6, "100 K": 15.3, "200 K": 20.8, "298 K": 22.7, "600 K": 24.3, "1000 K": 24.7}, "isochoric_specific_heat_at_298_K_J_per_g_K": 0.434, "mean_on_site_force_constant_N_per_m": {"Ag": 94, "Sn": 527, "F": 81}, "rms_displacement_along_one_axis_at_298_K_Å": {"Ag": 0.142, "Sn": 0.113, "F": 0.179}, "rms_displacement_along_one_axis_at_0_K_Å": {"Ag": 0.047, "Sn": 0.038, "F": 0.078}, "rms_displacement_by_axis_at_298_K_Å": {"Ag": {"c": 0.134, "perpendicular to c": 0.145}, "Sn": {"c": 0.108, "perpendicular to c": 0.115}, "F": {"c": 0.18, "perpendicular to c": 0.179}}}, "structure": {"cell": {"a": 10.101, "c": 9.754}, "sites": [["Ag", "18f", 0.0389, 0.2474, 0.6463], ["Sn", "3a", 0, 0, 0], ["F", "18f", 0.0194, 0.2312, 0.3974], ["F", "18f", 0.0547, 0.1826, 0.8866]], "relaxed_in": "r²SCAN", "starting_structure": "a calculated one from the Open Quantum Materials Database"}, "ground_state": {"method": "r²SCAN", "program": "dft", "energy_above_hull_meV_per_atom": 5, "magnetic_order": "ferromagnetic"}, "notes_on_the_results": {"notes": ["The zone's boundary is listed only where a wave doubles the cell. The softest mode there has 63% of its kinetic energy on Ag, 23% on F and 14% on Sn, and moves the atoms mostly perpendicular to c.", "It's calculated as a metal, without LO–TO splitting, so if the real crystal has a gap, the top of each band of modes may be too low.", "The forces are those of its calculated ferromagnetic order at 0 K.", "The remaining notes are on the crystal's structure and ground state.", "The ground state's Fermi level lies about 0.3 eV below a gap of about 1.3 eV, with 2 holes between them for every 19 atoms."]}, "run_times": {"this_property": ["r²SCAN single point, 134 runs (spin-polarised): from 22 s (19 atoms, 160 k-points) to 6.9 min (38 atoms, 216 k-points) on 16 vCPUs, summing to 5.9 h.", "phonopy, phonon spectrum and thermal properties from given force constants (19 atoms): 2 s on 4 vCPUs (AMD EPYC).", "phonopy, phonon density of states from given force constants (19 atoms): 2 s on 4 vCPUs (AMD EPYC).", "phonopy, phonon dispersion from given force constants (19 atoms): 2 s on 4 vCPUs (AMD EPYC).", "Together these used 94 vCPU-hours."]}}